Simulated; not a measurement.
{"series": "H₂ splitting across the bonds of amorphous GeSe₂", "what_changes": "the bond", "about": "These values are gathered from the members' own records, and the series may have further members that aren't given here. A pair of members is compared in the methods that have both. The methods disagree on it if two put it in opposite orders, each by more than any stated margin, and it's otherwise too close to tell if one is within that margin. Signs are counted likewise. A percentage is null where the mean size is within the margin. Agreement between methods doesn't show that they're right.", "quantities": [{"quantity": "the lowest top over the free gas, in eV", "methods_and_checks": ["Plane-wave PAW DFT in VASP 6.6.1, at Γ, in periodic amorphous cells with no surface, which a learned potential quenched or annealed and DFT relaxed. The learned potential PET-MAD searched the bonds, and r²SCAN+rVV10 repeated a few. The other methods are single points at its structures. A molecule H–Y splits across a bond M–X, to give M–Y and X–H. It reacts, with no second one to help it, and energies have no zero-point term. A top is a path's highest saddle, and its barrier counts from the lowest minimum found before it, inside the film. A lowest value is among the few bonds that DFT repeated, and a typical one is a mean over about three near the potential's median. Energies over the free gas include the strain of making room in a cell of fixed volume, which a surface would spare, and which can outweigh the bonds' own energies in a dense film or for a large molecule. At a metal, Y usually ends among several cations, of which M is only one and needn't be the nearest, so a film's different bonds can give much the same products. In a silicate X may have no second Si, so that the reaction there cuts no bridge between two Si. These reactions missed our thin check against measurements: the lowest energies of reaction were about 1.1 eV (530%) too low, the measured ones lay between our lowest and typical ones, and one of three orders was wrong. In small molecules all four functionals put such tops about 0.2 eV (15%) under CCSD(T)'s, so their agreement doesn't bound the error. A typical value is also unsure by about 0.2 eV (11 to 27%), from the choice of bonds. In films with a metal, a harder search moved values by up to 0.4 eV (about half their size), and a large molecule's typical ones by far more."], "members": [{"member": "Ge–Se", "note": "The path's stretches weren't all joined by saddles' own descents, so it may have a further hump.", "r²SCAN+rVV10": 0.89, "r²SCAN": 0.98, "rev-vdW-DF2": 0.77, "PBE0-D3(BJ)": 0.81}, {"member": "Se–Se", "note": "The path's stretches weren't all joined by saddles' own descents, so it may have a further hump.", "r²SCAN+rVV10": 0.87, "r²SCAN": 0.96, "rev-vdW-DF2": 0.85, "PBE0-D3(BJ)": 1.12}], "agreement": {"margin": 0.1, "all methods": {"on_each_member's_sign": {"agree": 2, "disagree": 0}, "on_each_pair's_order": {"agree": 0, "disagree": 0, "too_close_to_tell": 1}}, "r²SCAN against r²SCAN+rVV10": {"on_each_member's_sign": {"agree": 2, "disagree": 0}, "on_each_pair's_order": {"agree": 0, "disagree": 0, "too_close_to_tell": 1}, "mean_difference": 0.09, "mean_absolute_difference_as_percent_of_the_mean_size": 10.2, "mean_absolute_difference_in_changes_between_members_as_percent_of_their_mean_size": null}, "rev-vdW-DF2 against r²SCAN+rVV10": {"on_each_member's_sign": {"agree": 2, "disagree": 0}, "on_each_pair's_order": {"agree": 0, "disagree": 0, "too_close_to_tell": 1}, "mean_difference": -0.07, "mean_absolute_difference_as_percent_of_the_mean_size": 8.0, "mean_absolute_difference_in_changes_between_members_as_percent_of_their_mean_size": null}, "PBE0-D3(BJ) against r²SCAN+rVV10": {"on_each_member's_sign": {"agree": 2, "disagree": 0}, "on_each_pair's_order": {"agree": 0, "disagree": 0, "too_close_to_tell": 1}, "mean_difference": 0.085, "mean_absolute_difference_as_percent_of_the_mean_size": 18.8, "mean_absolute_difference_in_changes_between_members_as_percent_of_their_mean_size": null}}}, {"quantity": "the barrier at the bond with the lowest top, in eV", "methods_and_checks": ["Plane-wave PAW DFT in VASP 6.6.1, at Γ, in periodic amorphous cells with no surface, which a learned potential quenched or annealed and DFT relaxed. The learned potential PET-MAD searched the bonds, and r²SCAN+rVV10 repeated a few. The other methods are single points at its structures. A molecule H–Y splits across a bond M–X, to give M–Y and X–H. It reacts, with no second one to help it, and energies have no zero-point term. A top is a path's highest saddle, and its barrier counts from the lowest minimum found before it, inside the film. A lowest value is among the few bonds that DFT repeated, and a typical one is a mean over about three near the potential's median. Energies over the free gas include the strain of making room in a cell of fixed volume, which a surface would spare, and which can outweigh the bonds' own energies in a dense film or for a large molecule. At a metal, Y usually ends among several cations, of which M is only one and needn't be the nearest, so a film's different bonds can give much the same products. In a silicate X may have no second Si, so that the reaction there cuts no bridge between two Si. These reactions missed our thin check against measurements: the lowest energies of reaction were about 1.1 eV (530%) too low, the measured ones lay between our lowest and typical ones, and one of three orders was wrong. In small molecules all four functionals put such tops about 0.2 eV (15%) under CCSD(T)'s, so their agreement doesn't bound the error. A typical value is also unsure by about 0.2 eV (11 to 27%), from the choice of bonds. In films with a metal, a harder search moved values by up to 0.4 eV (about half their size), and a large molecule's typical ones by far more."], "members": [{"member": "Ge–Se", "note": "A rearrangement of the film's own is taken out of it. The path's stretches weren't all joined by saddles' own descents, so it may have a further hump. ", "r²SCAN+rVV10": 0.68, "r²SCAN": 0.69, "rev-vdW-DF2": 0.56, "PBE0-D3(BJ)": 0.7}, {"member": "Se–Se", "note": "The path's stretches weren't all joined by saddles' own descents, so it may have a further hump.", "r²SCAN+rVV10": 0.97, "r²SCAN": 0.99, "rev-vdW-DF2": 0.96, "PBE0-D3(BJ)": 1.26}], "agreement": {"margin": 0.1, "all methods": {"on_each_member's_sign": {"agree": 2, "disagree": 0}, "on_each_pair's_order": {"agree": 1, "disagree": 0}}, "r²SCAN against r²SCAN+rVV10": {"on_each_member's_sign": {"agree": 2, "disagree": 0}, "on_each_pair's_order": {"agree": 1, "disagree": 0}, "mean_difference": 0.015, "mean_absolute_difference_as_percent_of_the_mean_size": 1.8, "mean_absolute_difference_in_changes_between_members_as_percent_of_their_mean_size": 3.4}, "rev-vdW-DF2 against r²SCAN+rVV10": {"on_each_member's_sign": {"agree": 2, "disagree": 0}, "on_each_pair's_order": {"agree": 1, "disagree": 0}, "mean_difference": -0.065, "mean_absolute_difference_as_percent_of_the_mean_size": 7.9, "mean_absolute_difference_in_changes_between_members_as_percent_of_their_mean_size": 37.9}, "PBE0-D3(BJ) against r²SCAN+rVV10": {"on_each_member's_sign": {"agree": 2, "disagree": 0}, "on_each_pair's_order": {"agree": 1, "disagree": 0}, "mean_difference": 0.155, "mean_absolute_difference_as_percent_of_the_mean_size": 18.8, "mean_absolute_difference_in_changes_between_members_as_percent_of_their_mean_size": 93.1}}}, {"quantity": "the lowest energy of reaction, in eV", "methods_and_checks": ["Plane-wave PAW DFT in VASP 6.6.1, at Γ, in periodic amorphous cells with no surface, which a learned potential quenched or annealed and DFT relaxed. The learned potential PET-MAD searched the bonds, and r²SCAN+rVV10 repeated a few. The other methods are single points at its structures. A molecule H–Y splits across a bond M–X, to give M–Y and X–H. It reacts, with no second one to help it, and energies have no zero-point term. A top is a path's highest saddle, and its barrier counts from the lowest minimum found before it, inside the film. A lowest value is among the few bonds that DFT repeated, and a typical one is a mean over about three near the potential's median. Energies over the free gas include the strain of making room in a cell of fixed volume, which a surface would spare, and which can outweigh the bonds' own energies in a dense film or for a large molecule. At a metal, Y usually ends among several cations, of which M is only one and needn't be the nearest, so a film's different bonds can give much the same products. In a silicate X may have no second Si, so that the reaction there cuts no bridge between two Si. These reactions missed our thin check against measurements: the lowest energies of reaction were about 1.1 eV (530%) too low, the measured ones lay between our lowest and typical ones, and one of three orders was wrong. In small molecules all four functionals put such tops about 0.2 eV (15%) under CCSD(T)'s, so their agreement doesn't bound the error. A typical value is also unsure by about 0.2 eV (11 to 27%), from the choice of bonds. In films with a metal, a harder search moved values by up to 0.4 eV (about half their size), and a large molecule's typical ones by far more."], "members": [{"member": "Ge–Se", "r²SCAN+rVV10": 0.03, "r²SCAN": 0.1, "rev-vdW-DF2": 0.1, "PBE0-D3(BJ)": -0.03}, {"member": "Se–Se", "r²SCAN+rVV10": -0.31, "r²SCAN": -0.23, "rev-vdW-DF2": -0.1, "PBE0-D3(BJ)": -0.41}], "agreement": {"margin": 0.1, "all methods": {"on_each_member's_sign": {"agree": 0, "disagree": 0, "too_close_to_tell": 2}, "on_each_pair's_order": {"agree": 1, "disagree": 0}}, "r²SCAN against r²SCAN+rVV10": {"on_each_member's_sign": {"agree": 1, "disagree": 0, "too_close_to_tell": 1}, "on_each_pair's_order": {"agree": 1, "disagree": 0}, "mean_difference": 0.075, "mean_absolute_difference_as_percent_of_the_mean_size": 44.1, "mean_absolute_difference_in_changes_between_members_as_percent_of_their_mean_size": 2.9}, "rev-vdW-DF2 against r²SCAN+rVV10": {"on_each_member's_sign": {"agree": 0, "disagree": 0, "too_close_to_tell": 2}, "on_each_pair's_order": {"agree": 1, "disagree": 0}, "mean_difference": 0.14, "mean_absolute_difference_as_percent_of_the_mean_size": 82.4, "mean_absolute_difference_in_changes_between_members_as_percent_of_their_mean_size": 41.2}, "PBE0-D3(BJ) against r²SCAN+rVV10": {"on_each_member's_sign": {"agree": 1, "disagree": 0, "too_close_to_tell": 1}, "on_each_pair's_order": {"agree": 1, "disagree": 0}, "mean_difference": -0.08, "mean_absolute_difference_as_percent_of_the_mean_size": 47.1, "mean_absolute_difference_in_changes_between_members_as_percent_of_their_mean_size": 11.8}}}, {"quantity": "a typical top over the free gas, in eV", "methods_and_checks": ["Plane-wave PAW DFT in VASP 6.6.1, at Γ, in periodic amorphous cells with no surface, which a learned potential quenched or annealed and DFT relaxed. The learned potential PET-MAD searched the bonds, and r²SCAN+rVV10 repeated a few. The other methods are single points at its structures. A molecule H–Y splits across a bond M–X, to give M–Y and X–H. It reacts, with no second one to help it, and energies have no zero-point term. A top is a path's highest saddle, and its barrier counts from the lowest minimum found before it, inside the film. A lowest value is among the few bonds that DFT repeated, and a typical one is a mean over about three near the potential's median. Energies over the free gas include the strain of making room in a cell of fixed volume, which a surface would spare, and which can outweigh the bonds' own energies in a dense film or for a large molecule. At a metal, Y usually ends among several cations, of which M is only one and needn't be the nearest, so a film's different bonds can give much the same products. In a silicate X may have no second Si, so that the reaction there cuts no bridge between two Si. These reactions missed our thin check against measurements: the lowest energies of reaction were about 1.1 eV (530%) too low, the measured ones lay between our lowest and typical ones, and one of three orders was wrong. In small molecules all four functionals put such tops about 0.2 eV (15%) under CCSD(T)'s, so their agreement doesn't bound the error. A typical value is also unsure by about 0.2 eV (11 to 27%), from the choice of bonds. In films with a metal, a harder search moved values by up to 0.4 eV (about half their size), and a large molecule's typical ones by far more."], "members": [{"member": "Ge–Se", "note": "It's over 3 bonds.", "r²SCAN+rVV10": 1.77, "r²SCAN": 1.88, "rev-vdW-DF2": 1.58, "PBE0-D3(BJ)": 1.8}, {"member": "Se–Se", "note": "It's over 2 bonds.", "r²SCAN+rVV10": 1.77, "r²SCAN": 1.86, "rev-vdW-DF2": 1.51, "PBE0-D3(BJ)": 1.93}], "agreement": {"margin": 0.1, "all methods": {"on_each_member's_sign": {"agree": 2, "disagree": 0}, "on_each_pair's_order": {"agree": 0, "disagree": 0, "too_close_to_tell": 1}}, "r²SCAN against r²SCAN+rVV10": {"on_each_member's_sign": {"agree": 2, "disagree": 0}, "on_each_pair's_order": {"agree": 0, "disagree": 0, "too_close_to_tell": 1}, "mean_difference": 0.1, "mean_absolute_difference_as_percent_of_the_mean_size": 5.6, "mean_absolute_difference_in_changes_between_members_as_percent_of_their_mean_size": null}, "rev-vdW-DF2 against r²SCAN+rVV10": {"on_each_member's_sign": {"agree": 2, "disagree": 0}, "on_each_pair's_order": {"agree": 0, "disagree": 0, "too_close_to_tell": 1}, "mean_difference": -0.225, "mean_absolute_difference_as_percent_of_the_mean_size": 12.7, "mean_absolute_difference_in_changes_between_members_as_percent_of_their_mean_size": null}, "PBE0-D3(BJ) against r²SCAN+rVV10": {"on_each_member's_sign": {"agree": 2, "disagree": 0}, "on_each_pair's_order": {"agree": 0, "disagree": 0, "too_close_to_tell": 1}, "mean_difference": 0.095, "mean_absolute_difference_as_percent_of_the_mean_size": 5.4, "mean_absolute_difference_in_changes_between_members_as_percent_of_their_mean_size": null}}}, {"quantity": "a typical barrier, in eV", "methods_and_checks": ["Plane-wave PAW DFT in VASP 6.6.1, at Γ, in periodic amorphous cells with no surface, which a learned potential quenched or annealed and DFT relaxed. The learned potential PET-MAD searched the bonds, and r²SCAN+rVV10 repeated a few. The other methods are single points at its structures. A molecule H–Y splits across a bond M–X, to give M–Y and X–H. It reacts, with no second one to help it, and energies have no zero-point term. A top is a path's highest saddle, and its barrier counts from the lowest minimum found before it, inside the film. A lowest value is among the few bonds that DFT repeated, and a typical one is a mean over about three near the potential's median. Energies over the free gas include the strain of making room in a cell of fixed volume, which a surface would spare, and which can outweigh the bonds' own energies in a dense film or for a large molecule. At a metal, Y usually ends among several cations, of which M is only one and needn't be the nearest, so a film's different bonds can give much the same products. In a silicate X may have no second Si, so that the reaction there cuts no bridge between two Si. These reactions missed our thin check against measurements: the lowest energies of reaction were about 1.1 eV (530%) too low, the measured ones lay between our lowest and typical ones, and one of three orders was wrong. In small molecules all four functionals put such tops about 0.2 eV (15%) under CCSD(T)'s, so their agreement doesn't bound the error. A typical value is also unsure by about 0.2 eV (11 to 27%), from the choice of bonds. In films with a metal, a harder search moved values by up to 0.4 eV (about half their size), and a large molecule's typical ones by far more."], "members": [{"member": "Ge–Se", "note": "It's over 3 bonds.", "r²SCAN+rVV10": 1.76, "r²SCAN": 1.79, "rev-vdW-DF2": 1.59, "PBE0-D3(BJ)": 1.85}, {"member": "Se–Se", "note": "It's over 2 bonds.", "r²SCAN+rVV10": 1.77, "r²SCAN": 1.78, "rev-vdW-DF2": 1.49, "PBE0-D3(BJ)": 2.0}], "agreement": {"margin": 0.1, "all methods": {"on_each_member's_sign": {"agree": 2, "disagree": 0}, "on_each_pair's_order": {"agree": 0, "disagree": 0, "too_close_to_tell": 1}}, "r²SCAN against r²SCAN+rVV10": {"on_each_member's_sign": {"agree": 2, "disagree": 0}, "on_each_pair's_order": {"agree": 0, "disagree": 0, "too_close_to_tell": 1}, "mean_difference": 0.02, "mean_absolute_difference_as_percent_of_the_mean_size": 1.1, "mean_absolute_difference_in_changes_between_members_as_percent_of_their_mean_size": null}, "rev-vdW-DF2 against r²SCAN+rVV10": {"on_each_member's_sign": {"agree": 2, "disagree": 0}, "on_each_pair's_order": {"agree": 0, "disagree": 0, "too_close_to_tell": 1}, "mean_difference": -0.225, "mean_absolute_difference_as_percent_of_the_mean_size": 12.7, "mean_absolute_difference_in_changes_between_members_as_percent_of_their_mean_size": null}, "PBE0-D3(BJ) against r²SCAN+rVV10": {"on_each_member's_sign": {"agree": 2, "disagree": 0}, "on_each_pair's_order": {"agree": 0, "disagree": 0, "too_close_to_tell": 1}, "mean_difference": 0.16, "mean_absolute_difference_as_percent_of_the_mean_size": 9.1, "mean_absolute_difference_in_changes_between_members_as_percent_of_their_mean_size": null}}}, {"quantity": "a typical energy of reaction, in eV", "methods_and_checks": ["Plane-wave PAW DFT in VASP 6.6.1, at Γ, in periodic amorphous cells with no surface, which a learned potential quenched or annealed and DFT relaxed. The learned potential PET-MAD searched the bonds, and r²SCAN+rVV10 repeated a few. The other methods are single points at its structures. A molecule H–Y splits across a bond M–X, to give M–Y and X–H. It reacts, with no second one to help it, and energies have no zero-point term. A top is a path's highest saddle, and its barrier counts from the lowest minimum found before it, inside the film. A lowest value is among the few bonds that DFT repeated, and a typical one is a mean over about three near the potential's median. Energies over the free gas include the strain of making room in a cell of fixed volume, which a surface would spare, and which can outweigh the bonds' own energies in a dense film or for a large molecule. At a metal, Y usually ends among several cations, of which M is only one and needn't be the nearest, so a film's different bonds can give much the same products. In a silicate X may have no second Si, so that the reaction there cuts no bridge between two Si. These reactions missed our thin check against measurements: the lowest energies of reaction were about 1.1 eV (530%) too low, the measured ones lay between our lowest and typical ones, and one of three orders was wrong. In small molecules all four functionals put such tops about 0.2 eV (15%) under CCSD(T)'s, so their agreement doesn't bound the error. A typical value is also unsure by about 0.2 eV (11 to 27%), from the choice of bonds. In films with a metal, a harder search moved values by up to 0.4 eV (about half their size), and a large molecule's typical ones by far more."], "members": [{"member": "Ge–Se", "note": "It's over 3 bonds. A rearrangement of the film's own is taken out of it.", "r²SCAN+rVV10": 0.72, "r²SCAN": 0.82, "rev-vdW-DF2": 0.75, "PBE0-D3(BJ)": 0.59}, {"member": "Se–Se", "note": "It's over 2 bonds.", "r²SCAN+rVV10": 0.02, "r²SCAN": 0.1, "rev-vdW-DF2": 0.17, "PBE0-D3(BJ)": -0.07}], "agreement": {"margin": 0.1, "all methods": {"on_each_member's_sign": {"agree": 1, "disagree": 0, "too_close_to_tell": 1}, "on_each_pair's_order": {"agree": 1, "disagree": 0}}, "r²SCAN against r²SCAN+rVV10": {"on_each_member's_sign": {"agree": 1, "disagree": 0, "too_close_to_tell": 1}, "on_each_pair's_order": {"agree": 1, "disagree": 0}, "mean_difference": 0.09, "mean_absolute_difference_as_percent_of_the_mean_size": 24.3, "mean_absolute_difference_in_changes_between_members_as_percent_of_their_mean_size": 2.9}, "rev-vdW-DF2 against r²SCAN+rVV10": {"on_each_member's_sign": {"agree": 1, "disagree": 0, "too_close_to_tell": 1}, "on_each_pair's_order": {"agree": 1, "disagree": 0}, "mean_difference": 0.09, "mean_absolute_difference_as_percent_of_the_mean_size": 24.3, "mean_absolute_difference_in_changes_between_members_as_percent_of_their_mean_size": 17.1}, "PBE0-D3(BJ) against r²SCAN+rVV10": {"on_each_member's_sign": {"agree": 1, "disagree": 0, "too_close_to_tell": 1}, "on_each_pair's_order": {"agree": 1, "disagree": 0}, "mean_difference": -0.11, "mean_absolute_difference_as_percent_of_the_mean_size": 29.7, "mean_absolute_difference_in_changes_between_members_as_percent_of_their_mean_size": 5.7}}}]}